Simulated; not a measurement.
{"formula": "InCrF6", "space_group": "R-3", "property": "surface energy and band edges", "of": {"face": "(1 0 -1 4)", "termination": "F, with F at 0.12 Å and InCrF2 at 1.06 Å beneath it as cut"}, "method": {"name": "r²SCAN+U (U = 1 eV on Cr) on a slab, with HSE06 for the band edges that are marked so", "program": "dft", "known_error": "Magnets with a gap are untested, and on ten faces of other crystals ionisation energies were on average 0.8 eV too low in r²SCAN and 0.4 eV off in HSE06, and up to 1.7 and 1.1 too low. No slab in those tests had a U."}, "notes": ["The slab was started in the crystal's magnetic order, and no other was tried at the face.", "The band edges are the crystal's own, and leave out the face's states in the gap.", "The moments are sizes, for each element's outermost atoms, however deep those lie. Each is within a sphere whose radius is about 0.4 of its atom's shortest bond, so a change in that bond at the face changes the value by that alone.", "The cut breaks 5.2 Cr–F (1.91 Å) and 5.2 In–F (2.08 Å) bonds per nm², for the two new faces together.", "With a U, the d or f electrons at a face may have several states, and no other was sought.", "The slab is bare and stoichiometric. A learned potential (PET-OMat) chose its cut and starting positions, from which r²SCAN+U relaxed it, with its middle held. A reconstruction may have been missed.", "The remaining notes are on the crystal's structure and ground state.", "In our tests on five chlorides and bromides, the gap in r²SCAN with a U was up to 1.5 eV too narrow. We have tested no fluoride, whose gap may be several eV too narrow.", "r²SCAN+U can choose the wrong magnetic order, or give one to a crystal that really has none."], "caution": "The crystal's structure or ground state is in some doubt; see the notes after the results.", "values": {"surface_energy_J_per_m2": 1.07, "ionisation_energy_eV": 9.04, "electron_affinity_eV": 5.51, "ionisation_energy_hse06_eV": 10.25, "electron_affinity_hse06_eV": 5.07, "gap_at_face_eV": 2.7, "filled_surface_states_above_valence_top_eV": 0.67, "empty_surface_states_below_conduction_bottom_eV": 0.16, "tensile_surface_stress_averaged_over_directions_N_per_m": 0.3, "outer_atoms_move_out_from_slab_middle_A": {"F": 0.43}, "moment_within_spheres_of_topmost_atoms_μB": {"Cr": 2.26}, "their_moment_within_spheres_in_the_crystal_μB": {"Cr": 2.42}}, "structure": {"cell": {"a": 5.101, "c": 13.919}, "sites": [["In", "3a", 0, 0, 0], ["Cr", "3b", 0, 0, 0.5], ["F", "18f", 0.0171, 0.3747, 0.2466]], "relaxed_in": "r²SCAN+U (U = 1 eV on Cr)", "starting_structure": "a calculated one, made by putting other elements into a structure from the Materials Project or the Crystallography Open Database and relaxing it with the learned potential PET-OMat", "slab": {"atoms": 48, "thickness_A": 16.4, "surface_cell": {"a": 5.1, "b": 7.5, "gamma": 90.0}}}, "ground_state": {"method": "r²SCAN+U", "program": "dft", "energy_above_hull_meV_per_atom": 0, "magnetic_order": "ferromagnetic", "kind_of_order_is_decided_in_this_method": false}, "notes_on_the_results": {"notes": ["The remaining notes are on the crystal's structure and ground state.", "The magnetic order is undecided, since the lowest states are too close to rank with confidence.", "The gap depends on the order: in r²SCAN+U and on the same k-points, another state, with opposed spins and no net moment, has a gap that is 0.21 eV wider."]}, "run_times": {"this_property": ["The learned potential PET-OMat, first guess at the structure, which DFT may not use (8 atoms): 10 s on 4 vCPUs (AMD EPYC).", "The learned potential PET-OMat, screening and relaxations of candidate slabs, 3 runs (at most 96 atoms): from 84 s (1 face) to 14 min (14 faces) on 16 vCPUs (AMD EPYC), summing to 17 min.", "r²SCAN+U relaxation in a fixed cell, 6 runs (spin-polarised, cell with vacuum): from 25 s (24 atoms, 12 k-points, 5 steps) to 55 s (48 atoms, 12 k-points, 6 steps) on 16 vCPUs (AMD EPYC), summing to 4.0 min.", "r²SCAN+U single point, 9 runs (spin-polarised, cell with vacuum): from 12 s (24 atoms, 9 k-points) to 36 s (48 atoms, 12 k-points) on 16 vCPUs (AMD EPYC), summing to 3.2 min.", "r²SCAN+U single point, 3 runs (8 atoms, spin-polarised): from 14 s (112 k-points) to 17 s (120 k-points) on 4 vCPUs (AMD EPYC), summing to 48 s.", "r²SCAN+U single point with band energies, 3 runs (spin-polarised, cell with vacuum): from 59 s to 75 s (both of those: 48 atoms, 12 k-points, bands at 29 k-points) on 16 vCPUs (AMD EPYC), summing to 3.3 min.", "r²SCAN+U single point with band energies (8 atoms, 4×4×4 k-mesh, bands at 1 k-point, spin-polarised): 9 s on 4 vCPUs (AMD EPYC).", "HSE06 single point (8 atoms, 4×4×4 k-mesh, spin-polarised): 12 s on 16 vCPUs (AMD EPYC).", "HSE06 single point, 3 runs (spin-polarised, cell with vacuum): from 84 s to 1.7 min (both of those: 32 atoms, 6 k-points) on 16 vCPUs (AMD EPYC), summing to 4.7 min.", "Together these used 8.8 vCPU-hours.", "These runs were for 3 cuts of its faces together."]}}